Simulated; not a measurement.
{"formula": "GaSb4Te7", "space_group": "P-3m1", "property": "plasma frequency and Fermi velocity", "method": {"name": "r²SCAN+rVV10", "program": "The DFT code and BoltzTraP2 26.3.1", "known_error": "In our tests on 28 metals, its plasma frequencies missed the measured ones by 13% in the median and were mostly too high, most of all in the magnets Fe and FeSn, at 1.7 and 2.6 times the measured."}, "notes": ["BoltzTraP2 interpolated the bands from 1106 irreducible k-points. The sums over the Fermi surface are at 300 K, without spin–orbit coupling. The plasma frequency is Drude's, unscreened. All electrons are taken to have one mean free path λ, which isn't calculated. Correlations that make electrons heavier are left out."], "values": {"plasma_frequency_eV": 1.54, "rms_fermi_velocity_1e5_m_per_s": 3.21, "resistivity_times_mean_free_path_1e-16_ohm_m2": 70.0, "lowest_plasma_frequency_eV": 0.95, "highest_plasma_frequency_eV": 1.77, "resistivity_times_mean_free_path_along_best_axis_1e-16_ohm_m2": 55.2, "resistivity_times_mean_free_path_along_worst_axis_1e-16_ohm_m2": 151}, "structure": {"cell": {"a": 4.242, "c": 24.132}, "sites": [["Ga", "1a", 0, 0, 0], ["Sb", "2d", "1/3", "2/3", 0.1507], ["Sb", "2d", "1/3", "2/3", 0.4172], ["Te", "1b", 0, 0, 0.5], ["Te", "2c", 0, 0, 0.2224], ["Te", "2d", "1/3", "2/3", 0.6541], ["Te", "2d", "1/3", "2/3", 0.9316]], "relaxed_in": "r²SCAN+rVV10", "starting_structure": "a calculated one from the Alexandria database"}, "ground_state": {"method": "r²SCAN+rVV10", "program": "dft", "energy_above_hull_meV_per_atom": 40, "magnetic_order": "none"}, "notes_on_the_results": {"notes": ["The plasma frequency is 1.77 eV in the ab plane and 0.95 along c, with a root mean square of 1.54. On their own k-mesh, these sums have 0.28 states per eV and atom at the Fermi level.", "The resistivity times λ is 55.2 × 10⁻¹⁶ Ω m² in the ab plane and 151 along c, with a harmonic mean of 70.0."]}, "run_times": {"this_property": ["r²SCAN+rVV10 single point with band energies, 9 runs (12 atoms, 144 k-points): from 7 s (bands at 76 k-points) to 80 s (bands at 1,106 k-points) on 16 vCPUs (AMD EPYC), summing to 4.8 min.", "BoltzTraP2, band interpolation and Boltzmann transport, 5 runs (12 atoms, 4 bands): from 3 s (32 irreducible k-points) to 10 s (1,106 irreducible k-points) on 4 vCPUs (AMD EPYC), summing to 25 s.", "Together these used 78 vCPU-minutes."]}}